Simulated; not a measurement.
{"formula": "Ba2CoRuO6", "space_group": "C2/m", "property": "a calculation that gave no result", "of": {"calculation": "a slab", "settings": {"faces": 3, "most_electrons": 3000, "hybrid_electrons": 1200, "states": true, "thickness": 12, "hybrid": true}, "face": "(2 0 -1)", "cut": "1 of 2"}, "method": {"name": "a slab, for the crystal as relaxed in r²SCAN+U (U = 2.3 eV on Co)", "program": "dft"}, "notes": ["The remaining notes are on the crystal's structure and ground state.", "r²SCAN+U can choose the wrong magnetic order, or give one to a crystal that really has none.", "With a U, an order of the d orbitals can distort a crystal far more than it really does."], "caution": "The crystal's structure or ground state is in some doubt; see the notes after the results.", "structure": {"cell": {"a": 9.806, "b": 5.789, "c": 10.046, "beta": 110.58}, "sites": [["Ba", "4i", 0.1262, 0, 0.3892], ["Ba", "4i", 0.2915, 0, 0.8604], ["Co", "2a", 0, 0, 0], ["Co", "2d", 0, 0.5, 0.5], ["Ru", "4i", 0.4041, 0, 0.2301], ["O", "4i", 0.1944, 0, 0.1229], ["O", "4i", 0.3969, 0, 0.6305], ["O", "8j", 0.0536, 0.2588, 0.88], ["O", "8j", 0.1218, 0.2772, 0.6292]], "relaxed_in": "r²SCAN+U (U = 2.3 eV on Co)", "starting_structure": "a guess, made by putting other elements into another crystal's structure, and relaxing or resizing it with learned potentials"}, "ground_state": {"method": "r²SCAN+U", "program": "dft", "energy_above_hull_meV_per_atom": 0, "magnetic_order": "antiferromagnetic", "kind_of_order_is_decided_in_this_method": false}, "notes_on_the_results": {"notes": ["The slab of (2 0 -1) gave no values. A run needed more time or memory than it was given.", "The remaining notes are on the crystal's structure and ground state.", "The crystal's relaxation began in space group R-3m with 20 atoms in the primitive cell, and didn't keep that symmetry.", "The magnetic order is undecided, since the states that were compared may fill their orbitals differently.", "Against the structure on which the magnetic orders were first compared, the lowest one's relaxation strains the crystal by up to 2.3% and shifts atoms by up to 0.18 Å.", "The crystal has moments on Ru, which has no U, and in our tests on such compounds the gap in r²SCAN+U was typically a third of HSE06's.", "The ground state leaves out spin–orbit coupling, which is strong on Ru, and can change or remove the moments, and with them the order and any gap."]}, "run_times": {"this_calculation": ["The learned potential PET-OMat, first guess at the structure, which DFT may not use (40 atoms): 10 s on 4 vCPUs (Intel Xeon).", "The learned potential PET-OMat, screening and relaxations of candidate slabs, 5 runs: from 8 s (at most 96 atoms) to 14 min (at most 200 atoms, 11 faces) on 16 vCPUs, summing to 22 min.", "r²SCAN+U single point, 11 runs (spin-polarised): from 27 s (40 atoms, 60 k-points) to 1.7 h (200 atoms, 9 k-points, cell with vacuum) on 16 vCPUs (Intel Xeon), summing to 2.7 h.", "r²SCAN+U single point, 3 runs (spin-polarised, cell with vacuum): from 9.7 min (120 atoms, 30 k-points) to 55 min (200 atoms, 30 k-points) on 32 vCPUs, summing to 81 min.", "r²SCAN+U relaxation in a fixed cell, 7 runs (spin-polarised): from 3.0 min (40 atoms, 60 k-points, 6 steps) to 52 min (120 atoms, 8 k-points, cell with vacuum, 12 steps) on 16 vCPUs (Intel Xeon), summing to 2.0 h.", "r²SCAN+U relaxation in a fixed cell, 2 runs (spin-polarised, cell with vacuum): 16 min (200 atoms, 6 k-points, 7 steps) and 20 min (120 atoms, 14 k-points, 8 steps) on 32 vCPUs (Intel Xeon).", "r²SCAN+U single point with band energies, 3 runs (spin-polarised): from 9 s (40 atoms, 18 k-points, bands at 1 k-point) to 41 min (200 atoms, 9 k-points, bands at 14 k-points, cell with vacuum) on 16 vCPUs, summing to 41 min.", "HSE06 single point with band energies (40 atoms, 18 k-points, bands at 3 k-points, spin-polarised): 1.7 min on 32 vCPUs (Intel Xeon).", "HSE06 single point, with its SCF unconverged (120 atoms, 4 k-points, spin-polarised, cell with vacuum): 43 min on 32 vCPUs (AMD EPYC).", "HSE06 single point (120 atoms, 4 k-points, spin-polarised, cell with vacuum): 3.9 h on 32 vCPUs (AMD EPYC).", "r²SCAN+U single point, with its SCF unconverged, 2 runs (120 atoms, 15 k-points, spin-polarised, cell with vacuum): 75 min to 3.3 h each on 32 vCPUs.", "r²SCAN+U single point, out of memory, 2 runs (spin-polarised, cell with vacuum): 7 s (120 atoms, 15 k-points) and 25 s (200 atoms, 30 k-points) on 32 vCPUs.", "Together these used 449 vCPU-hours."]}}